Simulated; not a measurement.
{"formula": "Li3RhNp2Se6", "space_group": "C2/m", "property": "relaxed structure and formation energy", "method": {"name": "r²SCAN", "program": "dft", "known_error": "On compounds of Pa to Cm in our tests, with or without rVV10, it missed over 50 measured formation enthalpies by 0.07 to 0.08 eV per atom and 147 volumes by 2.2% on average."}, "notes": ["A learned potential took the relaxation's first steps, and DFT finished it. No distortion of lower symmetry was looked for, except any that an order of spins or orbitals brings, so the crystal may be unstable against one.", "The values with spin–orbit coupling rest on a further run, with no atom moved and the spins started along c. All the others leave it out. With Pa to Cm we haven't tested the coupling's effect on the formation energy against measurement, and it can differ much between functionals and between programs.", "The hull is built from a list of measured and predicted phases of these elements, in the same method. Most of those were relaxed by a learned potential and then loosely by DFT, which in a few left the potential's cell as it was.", "In our tests the cohesive energies of 22 transition metals missed by 0.4 eV per atom on average, and a compound carries its elements' errors in proportion.", "In our tests the cohesive energies of Th to Cm missed by up to 1 eV per atom.", "A label such as Li1 counts that element's sites, in the structure's order.", "The formation energy is relative to bcc Li, fcc Rh, α-Np and trigonal Se.", "Our list of phases has no other structure of this formula, so none was compared.", "A partly filled 5f shell has several states in r²SCAN, and a calculation can end in one that is up to 0.1 eV per atom above the lowest, with another gap and another ranking of the magnetic orders.", "The moments on neptunium are the spins alone, without the orbital moment, which opposes the spin and is usually as large or larger. The real moments on neptunium, and their order, may be quite different, or they may vanish.", "Neptunium has no stable isotope, so this crystal is radioactive.", "Its two gaps alone don't show whether spin–orbit coupling has inverted the bands.", "With spin–orbit coupling a gap in r²SCAN is usually too narrow, unless the bands are inverted, so it needn't be nearer the real one than the gap without.", "r²SCAN can choose the wrong magnetic order, or give one to a crystal that really has none."], "caution": "Some of these results are doubtful; see the notes after them.", "values": {"formation_energy_eV_per_atom": -1.392, "energy_above_hull_meV_per_atom": 73, "cohesive_energy_eV_per_atom": 4.23, "band_gap_eV": 0.24, "gap_is_direct": false, "least_direct_gap_eV": 0.33, "density_g_per_cm3": 6.6, "volume_Å3_per_atom": 22.45, "magnetic_order": "ferromagnetic", "kind_of_order_is_decided_in_this_method": false, "net_moment_μB_per_formula_unit": 8.0, "formation_energy_with_spin_orbit_eV_per_atom": -1.36, "band_gap_with_spin_orbit_eV": 0.05, "dimensions_of_bonding": 3, "is_polar": false, "nearest_neighbours_Å": {"Rh–Se": 2.57, "Li–Se": 2.62, "Np–Se": 2.88}, "neighbours": {"Li1": "6 Se (4 at 2.72 and 2 at 3.06 Å) [LiSe₆ octahedron, uneven bonds, angles 80 to 100°]", "Li2": "6 Se (2 at 2.62, 2 at 2.71 and 2 at 3.25 Å) [LiSe₆ octahedron, uneven bonds, angles 80 to 99°]", "Rh": "6 Se (2 at 2.57 and 4 at 2.62 Å) [RhSe₆ octahedron, angles 84 to 96°]", "Np": "6 Se (2 at 2.88 and 4 at 2.93 Å) [NpSe₆ octahedron, angles 79 to 95°]", "Se1": "1 Rh at 2.57 Å, 3 Li (2 at 2.62 and 1 at 3.06 Å) and 2 Np at 2.93 Å", "Se2": "1 Rh at 2.62 Å, 3 Li (1 at 2.71, 1 at 2.72 and 1 at 3.25 Å) and 2 Np at 2.88 and 2.93 Å"}, "shortest_distances_of_other_pairs_Å": {"Li–Li": 3.41, "Li–Rh": 3.83, "Rh–Np": 3.87, "Np–Np": 3.93}, "lowest_mixture_of_other_formulas": [{"formula": "Np2Se3", "space_group": "Pnma", "share_of_atoms": 0.417, "formation_energy_eV_per_atom": -1.964, "structure_is_by_analogy": true}, {"formula": "LiRhSe2", "space_group": "P-3m1", "share_of_atoms": 0.333, "formation_energy_eV_per_atom": -0.867, "structure_is_from": "OQMD"}, {"formula": "Li2Se", "space_group": "Fm-3m", "share_of_atoms": 0.25, "formation_energy_eV_per_atom": -1.429, "structure_is_from": "the Materials Project"}], "energy_above_that_mixture_meV_per_atom": 73}, "structure": {"cell": {"a": 6.987, "b": 11.852, "c": 6.87, "beta": 108.67}, "sites": [["Li", "2a", 0, 0, 0], ["Li", "4g", 0, 0.3563, 0], ["Rh", "2d", 0, 0.5, 0.5], ["Np", "4h", 0, 0.1739, 0.5], ["Se", "4i", 0.2769, 0, 0.7336], ["Se", "8j", 0.2325, 0.3529, 0.7503]], "relaxed_in": "r²SCAN", "before_relaxation": {"source": "a calculated one from the Alexandria database", "left_out_as_compressed": true, "compared_with": "the relaxed cell, which is over 3% larger"}}, "notes_on_the_results": {"notes": ["Through its 6 Se, each Li shares edges with 6 Li, 2 Rh and 4 Np, and corners with 2 Rh and 4 Np. Through its 6 Se, Rh shares edges with 6 Li and 6 Np, and corners with 6 Li. Through its 6 Se, Np shares edges with 6 Li, 3 Rh and 3 Np, and corners with 6 Li.", "The magnetic order is undecided, since the lowest states are too close to rank with confidence.", "The gap depends on the order: in r²SCAN and on the same k-points, another state, with opposed spins and no net moment, has a gap that is 0.09 eV wider.", "The band gap is indirect, from Γ to a point near k = (0.33, 0, −0.25). Both edges of the gap belong to the majority spin. The least direct gap within one spin lies at a point near k = (0.32, 0, −0.26). r²SCAN puts the filled 5f levels of neptunium too high and the empty ones too low, so the real gap may be much wider than r²SCAN's. Here k is in the reciprocal axes of the conventional cell."]}, "run_times": {"relaxation_and_ground_state": ["The learned potential PET-OMat, first guess at the structure, which DFT may not use (12 atoms): 7 s on 4 vCPUs (AMD EPYC).", "r²SCAN single point, 4 runs (12 atoms, spin-polarised): from 5.6 min (32 k-points) to 17 min (80 k-points, light settings) on 4 vCPUs (Intel Xeon), summing to 54 min.", "r²SCAN single point, 17 runs (spin-polarised): from 25 s (24 atoms, 40 k-points, light settings) to 20 min (24 atoms, 96 k-points) on 16 vCPUs (Intel Xeon), summing to 2.3 h.", "r²SCAN single point, 2 runs (48 atoms, spin-polarised): 20 min (24 k-points, light settings) and 55 min (48 k-points) on 32 vCPUs (Intel Xeon).", "r²SCAN relaxation, with its SCF unconverged, 2 runs (spin-polarised): 3.5 min (12 atoms, 180 k-points) and 6.3 min (48 atoms, 24 k-points) on 16 vCPUs (Intel Xeon).", "r²SCAN relaxation (12 atoms, 180 k-points, spin-polarised, 11 steps): 45 min on 16 vCPUs (Intel Xeon).", "r²SCAN relaxation (48 atoms, 24 k-points, spin-polarised, 2 steps): 27 min on 32 vCPUs (Intel Xeon).", "r²SCAN single point, with its SCF unconverged, 2 runs (48 atoms, spin-polarised): 11 min (24 k-points, light settings) and 12 min (48 k-points) on 16 vCPUs (Intel Xeon).", "r²SCAN single point with band energies, 2 runs (12 atoms, 192 k-points, spin-polarised): 11 min (bands at 151 k-points) and 15 min (bands at 42 k-points) on 16 vCPUs (Intel Xeon).", "r²SCAN single point with band energies (12 atoms, 48 k-points, bands at 14 k-points, spin-polarised): 14 min on 4 vCPUs (Intel Xeon).", "r²SCAN+SOC single point with band energies, 2 runs (12 atoms, 48 k-points): 19 min (bands at 14 k-points) and 39 min (with a search for the band edges over many further k-points) on 16 vCPUs (Intel Xeon).", "Together these used 138 vCPU-hours."]}}